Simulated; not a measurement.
{"material": "amorphous Hf₈₄Al₁₆ oxide", "nominal_atomic_percent": {"Al": 5.48, "Hf": 28.77, "O": 65.75}, "how_its_cells_were_made": "The learned potential PET-MAD-S 1.6 cooled 6 melts of about 101 atoms (starting temperature 4200 to 4500 K) at 93 to 99 K/ps, with its pressure corrected to DFT's, to 45% of their starting temperature, and then to 300 K in a few ps. VASP, in r²SCAN+rVV10 without spin, then relaxed each glass's atoms and volume at 0 K. Springs kept the hot anions from pairing. So fast a quench leaves more disorder than a real glass has, and the composition may really crystallise or unmix.", "cell": "Number 5 of 6. One cell's values scatter about the glass's.", "atoms_in_the_cell": {"Al": 6, "Hf": 29, "O": 67}, "structure": {"method": "A learned potential's quench, last relaxed in r²SCAN+rVV10 by our DFT code.", "cubic_cell_side_angstrom": 10.759, "positions_angstrom": {"Al": [[8.55, 8.39, 5.94], [7.72, 5.86, 4.31], [5.68, 10.2, 4.76], [3.14, 10.05, 1.26], [5.93, 7.74, 5.81], [3.5, 5.57, 6.16]], "Hf": [[3.23, 4.16, 2.85], [9.3, 3.9, 6.62], [7.27, 6.42, 8.77], [0.19, 9.89, 0.54], [5.79, 1.77, 1.87], [7.19, 2.34, 4.64], [2.03, 3.87, 8.18], [5.16, 7.47, 2.74], [8.12, 9.8, 3.01], [8.75, 7.04, 1.1], [9.19, 2.06, 1.91], [1.36, 6.91, 10.32], [1.33, 1.46, 3.09], [10.16, 4.7, 3.33], [5.91, 3.43, 8.04], [5.75, 0.25, 7.69], [2.6, 9.69, 4.75], [4.29, 5.81, 10.33], [3.09, 2.13, 0.09], [0.32, 6.77, 5.6], [9.83, 0.35, 5.51], [2.43, 0.7, 7.49], [1.63, 6.93, 2.59], [7.78, 1.06, 10.03], [3.78, 8.4, 7.86], [10.18, 9.58, 8.22], [6.11, 8.74, 0.01], [4.08, 2.65, 5.58], [10.01, 4.18, 10.19]], "O": [[3.9, 10.3, 8.58], [9.91, 3.95, 1.44], [1.8, 7.86, 4.5], [7.04, 8.93, 4.82], [10.7, 6.51, 0.96], [10.53, 3.58, 8.16], [4.48, 8.92, 4.21], [6.13, 6.57, 4.38], [1.69, 8.52, 1.24], [2.73, 2.53, 3.95], [0.96, 5.11, 9.59], [4.45, 6.98, 6.49], [2.57, 10.51, 2.88], [8.63, 0.87, 3.86], [7.12, 1.76, 8.23], [7.46, 2.79, 2.61], [5.86, 5.07, 9.25], [3.66, 0.48, 5.68], [8.89, 2.07, 6.09], [1.95, 0.13, 0.21], [9.52, 10.46, 9.89], [8.86, 6.73, 5.29], [3.8, 4.56, 4.78], [6.35, 0.73, 5.77], [4.3, 0.69, 0.93], [1.38, 4.88, 2.89], [0.95, 0.28, 4.78], [3.96, 4.29, 7.31], [0.56, 8.61, 9.59], [1.85, 5.83, 6.71], [8.67, 5.59, 10.15], [8.67, 10.0, 6.92], [7.81, 4.66, 7.73], [8.21, 4.2, 4.7], [7.24, 7.49, 7.06], [10.65, 4.77, 5.42], [10.47, 2.64, 3.52], [2.05, 1.98, 9.06], [9.27, 2.32, 10.51], [5.54, 6.45, 1.0], [6.06, 3.38, 6.08], [7.84, 0.44, 1.28], [10.66, 6.68, 3.59], [6.19, 0.04, 3.15], [3.01, 6.98, 9.14], [9.51, 8.85, 1.67], [4.55, 1.86, 7.71], [7.03, 8.32, 1.93], [6.5, 10.24, 9.51], [3.57, 6.38, 3.07], [7.85, 7.87, 10.18], [0.38, 0.27, 7.35], [1.88, 2.67, 1.49], [2.31, 9.27, 6.81], [9.48, 9.32, 4.58], [10.19, 7.92, 7.01], [4.41, 3.33, 1.45], [3.41, 3.97, 9.81], [4.43, 8.82, 1.23], [10.6, 0.58, 1.89], [6.36, 2.25, 10.72], [8.36, 5.84, 2.66], [2.68, 6.04, 0.82], [5.33, 9.26, 6.68], [5.4, 7.6, 9.29], [2.18, 2.52, 6.59], [5.28, 2.39, 3.86]]}}, "density": {"method": "The volume that VASP's r²SCAN+rVV10 gave after the learned potential's quench.", "known_error": "It was 4% from the measured density (root mean square) in 45 oxide glasses and dense films.", "g_per_cm3": 8.55}, "thermal_conductivity": {"method": "Calculated by the harmonic theory of Allen and Feldman, in r²SCAN+rVV10 without spin, by our plane-wave PAW DFT code. That relaxed the cell's atoms again at its volume, to 0.003 eV/Å, and found its force constants by perturbation theory, at 500 eV and Γ. They were interpolated to 4×4×4 wavevectors, with the long-ranged forces of the Born charges. A mode's diffusivity sums its couplings to the others by the heat flux, and we gave that sum's delta function a Gaussian's standard deviation of 1.2 meV, which is four spacings of the lower half of the modes. The modes have Bose–Einstein statistics, and the structure is frozen at every temperature. Anharmonicity, the long free paths of sound waves, any electrons' heat and a film's interfaces are left out.", "known_error": "It usually reads low, and it failed its check on films. For about 55 bulk oxide glasses at room temperature, it gave a median 0.8 of the measured value, and 0.65 to 1.1 for eight in ten. About a quarter of those were measured as diffusivities, which we multiplied by our own heat capacities. For 19 oxide and nitride films the median was 0.8 too, but that range was 0.5 to 1.6, and it predicted the changes between one laboratory's films no better than assuming none. In–Zn and In–Ga–Zn oxides read 0.45 to 0.75, and no oxide of Hf or Zr could be checked. Other temperatures are nearly unchecked, and the cold values can be much lower still, as Si₃N₄'s was at 100 K.", "at_300_k_w_per_m_k": 0.826, "along_x_y_and_z_at_300_k_w_per_m_k": [0.798, 0.831, 0.848], "by_temperature_w_per_m_k": {"100 K": 0.385, "150 K": 0.541, "200 K": 0.665, "250 K": 0.758, "300 K": 0.826, "400 K": 0.913, "500 K": 0.962, "600 K": 0.992}}, "dielectric_response": {"method": "Perturbation theory in r²SCAN+rVV10 by our DFT code, on a shifted 2×2×2 mesh, with the ions' part from the harmonic modes at Γ. One soft mode can dominate that part in a cell.", "known_error": "These weren't themselves checked against measurements. In 356 oxide cells both constants were a median 2% above those of a method in VASP, whose static constant erred by about 25% against measured oxides. That one was 1.6 to 1.8 times too high for five of nine films with much La or Zr, and only 0.4 to 0.6 of the four highest measured constants, those of Nb₂O₅, SrTa₂O₆, LaLuO₃ and a bismuth borate.", "electronic_dielectric_constant": 4.1, "static_dielectric_constant": 19.2, "mean_born_charges_e": {"Al": 3.01, "Hf": 4.91, "O": -2.39}}, "run_times": ["r²SCAN+rVV10 relaxation, perturbation theory with a field and Allen–Feldman sums in our DFT code (102 atoms): 887 s on 16 vCPUs (AMD EPYC)."]}